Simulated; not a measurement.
{"formula": "Ti2O3", "space_group": "P-1", "property": "Raman spectrum", "method": {"name": "harmonic modes at Γ, from force constants by displacements in r²SCAN+U", "program": "The DFT code, with our own scripts for the modes and their symmetries", "known_error": "In our tests on 11 magnets with a gap, ten of them with a U, half of 62 measured Raman lines were met within 1.2%, and nine in ten within 3.8%; none of those crystals had an imaginary mode at Γ."}, "notes": ["Scattering by magnons is left out.", "Wavevectors q are in the reciprocal axes of the conventional cell.", "The remaining notes are on the crystal's structure and ground state.", "A real form can lie above another if it is made at high pressure or temperature. DFT can also misrank two forms, as r²SCAN puts rutile above anatase, and hcp Co above bcc.", "A non-collinear magnetic order, of which none was calculated, may be lower.", "r²SCAN+U can choose the wrong magnetic order, or give one to a crystal that really has none.", "A U can give moments to a compound with one d electron that really has none, as it does the metal SrVO₃, and VO₂, whose ions really pair.", "With a U, an order of the d orbitals can distort a crystal far more than it really does."], "caution": "Some of these results are doubtful; see the notes after them.", "values": {"lines_allowed_by_symmetry": 15, "strongest_line_cm-1": null, "strongest_line_percent_of_area": null, "strongest_line_efficiency_1e-9_per_cm_per_sr": null, "total_efficiency_1e-9_per_cm_per_sr": null, "lines": [{"frequency_cm-1": 340, "symmetry": "Ag", "kinetic_energy_and_motion": "Ti 54%, O 46%"}, {"frequency_cm-1": 347, "symmetry": "Ag", "kinetic_energy_and_motion": "Ti 81%, O 19%"}, {"frequency_cm-1": 375, "symmetry": "Ag", "kinetic_energy_and_motion": "O 74%, Ti 26%"}, {"frequency_cm-1": 392, "symmetry": "Ag", "kinetic_energy_and_motion": "O 72%, Ti 28%"}, {"frequency_cm-1": 440, "symmetry": "Ag", "kinetic_energy_and_motion": "O 86%; stretches Ti–O"}, {"frequency_cm-1": 463, "symmetry": "Ag", "kinetic_energy_and_motion": "O 88%; stretches Ti–O"}, {"frequency_cm-1": 533, "symmetry": "Ag", "kinetic_energy_and_motion": "O 96%; stretches Ti–O"}, {"frequency_cm-1": 546, "symmetry": "Ag", "kinetic_energy_and_motion": "O 97%; stretches Ti–O"}, {"frequency_cm-1": 627, "symmetry": "Ag", "kinetic_energy_and_motion": "O 99%; stretches Ti–O"}], "other_lines_cm-1": [197, 217, 247, 261, 276, 304], "optical_modes_by_where_symmetry_allows_them": {"Raman": "15Ag", "infrared": "12Au"}}, "structure": {"cell": {"a": 5.15, "b": 5.218, "c": 5.5, "alpha": 118.08, "beta": 90.31, "gamma": 119.2}, "sites": [["Ti", "2i", 0.1432, 0.2901, 0.4471], ["Ti", "2i", 0.3527, 0.7088, 0.056], ["O", "2i", 0.0566, 0.7962, 0.2407], ["O", "2i", 0.2419, 0.8115, 0.7491], ["O", "2i", 0.4601, 0.5027, 0.2542]], "relaxed_in": "r²SCAN+U (U = 1.4 eV on Ti)", "starting_structure": "a measured one from the Crystallography Open Database"}, "ground_state": {"method": "r²SCAN+U", "program": "dft", "energy_above_hull_meV_per_atom": 11, "magnetic_order": "antiferromagnetic"}, "notes_on_the_results": {"notes": ["Of the 15 lines, 9 are described in full.", "The lines' areas aren't calculated. The DFT code gives a magnet's only in a GGA, and in PBEsol without a U this one has no gap, or almost none.", "An imaginary frequency means that in r²SCAN+U the crystal would distort along that vibration. Moving the atoms along the vibration at 257i cm⁻¹ would lower the space group to P1.", "An imaginary mode, Au at 257i cm⁻¹, isn't Raman-active, and so isn't among the lines.", "Its harmonic spectrum, by frozen waves, has a mode of 450i cm⁻¹ at q = (1/2, 0, 1/2), so the crystal may distort at 0 K, and all of this is for the undistorted structure. In a magnet with a gap, an imaginary mode of over half the spectrum's highest frequency may mean that the electrons' calculated state is itself unstable, or nearly so, to another order of charges or orbitals. Its size may then be far off, and it needn't show that the real crystal distorts.", "The remaining notes are on the crystal's structure and ground state.", "The crystal's structure is within 0.1 Å of space group C2/c.", "The crystal's relaxation began in space group R-3c with 10 atoms in the primitive cell, and didn't keep that symmetry.", "The crystal lies 11 meV per atom above another structure of this formula, one from OQMD in space group Immm."]}, "run_times": {"this_property": ["r²SCAN+U finite-difference Γ-point phonons with their ground state (20 atoms, 108 k-points, spin-polarised): 92 min on 16 vCPUs (AMD EPYC).", "PBEsol single point (20 atoms, 48 k-points, spin-polarised): 32 s on 4 vCPUs (AMD EPYC).", "Together these used 25 vCPU-hours."]}}